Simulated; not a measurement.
{"formula": "Nb6FeCo", "space_group": "Pm-3", "property": "magnetic moments under pressure", "method": {"name": "r²SCAN, from cells of slightly less and more volume with the shape and atoms relaxed, at 0 K", "program": "dft", "known_error": "In our tests of r²SCAN on three strongly magnetic metals, the net moment's fall with pressure was within 12% of the measured one in two of them, but three times too small in YFe₂, and in 29 crystals whose d ln m/d ln V was 1 or more, another meta-GGA found no magnetic order in half, and typically differed by a factor of two in the rest."}, "notes": ["The remaining notes are on the crystal's structure and ground state.", "r²SCAN puts the magnetic metals Cr, Fe and Co too low in energy beside many of their compounds, so one that has been made can seem unstable, most of all where that element is among its competing phases.", "r²SCAN can give a metal moments that are too large, or that the real one lacks, and can choose the wrong order."], "values": {"log_moment_slope_with_log_volume": 2.05, "hydrostatic_bulk_modulus_GPa": 179}, "structure": {"cell": {"a": 5.087}, "sites": [["Nb", "6f", 0.25, 0, 0.5], ["Co", "1a", 0, 0, 0], ["Fe", "1b", 0.5, 0.5, 0.5]], "relaxed_in": "r²SCAN", "starting_structure": "a guess, made by putting other elements into a structure that a learned potential had relaxed, and scaling its cell"}, "ground_state": {"method": "r²SCAN", "program": "dft", "energy_above_hull_meV_per_atom": 64, "magnetic_order": "antiferromagnetic"}, "notes_on_the_results": {"notes": ["With 2% less and more volume (steps of 0.02 in ln V), and the shape and atoms relaxed, in the same magnetic order, the pressure changes by +3.73 and −3.44 GPa, which is a bulk modulus of 179 GPa.", "The integral of the spin density's size, which is 0.61 μB per atom, changes by −4.23% when squeezed and by +3.98% when stretched, so d ln m/d ln V is 2.05."]}, "run_times": {"this_property": ["r²SCAN relaxation in a fixed cell, 3 runs (16 atoms, 7×7×7 k-mesh, spin-polarised, 3 steps): 29 to 49 s each on 16 vCPUs, summing to 2.0 min."]}}